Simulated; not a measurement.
{"formula": "Y5Te", "space_group": "Cm", "property": "a calculation that gave no result", "of": {"calculation": "the spins' linear response", "settings": {"transition": "Curie", "functional": "r2SCAN"}}, "method": {"name": "the spins' linear response, for the crystal as relaxed in r²SCAN", "program": "dft"}, "notes": ["The remaining notes are on the crystal's structure and ground state.", "r²SCAN can give a metal moments that are too large, or that the real one lacks, and can choose the wrong order."], "caution": "The crystal's structure or ground state is in some doubt; see the notes after the results.", "structure": {"cell": {"a": 11.93, "b": 3.825, "c": 8.669, "beta": 101.34}, "sites": [["Y", "2a", 0, 0, 0], ["Y", "2a", -0.0466, 0, 0.5857], ["Y", "2a", 0.2501, 0, 0.7482], ["Y", "2a", 0.3538, 0, 0.258], ["Y", "2a", 0.6402, 0, 0.3698], ["Te", "2a", 0.7132, 0, 1.0194]], "relaxed_in": "r²SCAN", "starting_structure": "a calculated one from the Alexandria database"}, "ground_state": {"method": "r²SCAN", "program": "dft", "energy_above_hull_meV_per_atom": 116, "magnetic_order": "ferrimagnetic"}, "notes_on_the_results": {"notes": ["The calculation in r²SCAN gave no ordering temperature. The response couldn't be completed, as happens where a moment dies on the finer mesh or the state is unstable, so there are no values.", "The remaining notes are on the crystal's structure and ground state.", "The crystal's relaxation moved far from the starting structure."]}, "run_times": {"this_calculation": ["r²SCAN single point (6 atoms, 96 k-points, spin-polarised, light settings): 91 s on 4 vCPUs (Intel Xeon).", "r²SCAN single point with exchange couplings, stopped by an error (6 atoms, 588 k-points, spin-polarised): 9.8 min on 16 vCPUs (Intel Xeon).", "Together these used 2.7 vCPU-hours."]}}